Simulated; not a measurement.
{"formula": "InTe2O5F", "space_group": "C222_1", "property": "elastic stiffness", "method": {"name": "r²SCAN, from the stresses under strains of about 1% with the atoms relaxed, at 0 K", "program": "dft", "known_error": "In our tests of r²SCAN on semiconductors and insulators without moments, the bulk modulus was typically 6% from the measured one (167 crystals), and the shear modulus 4%, mostly too high (57)."}, "notes": ["The constants are the independent ones, in Voigt's notation, with x along a and y in the plane of a and b.", "The first three moduli are a polycrystal's, as Hill's means of Reuss's and Voigt's bounds, and they give the sound speeds and the Debye temperature. The hydrostatic bulk modulus is a single crystal's, in the limit of zero pressure. The minimum conductivity is Cahill's estimate of what vibrations alone would carry in the same solid fully disordered, at high temperature, and isn't the crystal's.", "An elastically stable crystal can still have unstable vibrations.", "The values leave out spin–orbit coupling.", "The remaining notes are on the crystal's structure and ground state.", "The gap in r²SCAN is typically 20 to 30% too narrow, by our tests."], "values": {"bulk_modulus_GPa": 42.2, "shear_modulus_GPa": 33.7, "young_modulus_GPa": 79.9, "poisson_ratio": 0.18, "elastically_stable": true, "elastic_constants_GPa": {"C11": 65.5, "C12": 18.4, "C13": 16.0, "C22": 114, "C23": 21.0, "C33": 101, "C44": 30.0, "C55": 26.6, "C66": 41.2}, "density_g_per_cm3": 5.86, "hydrostatic_bulk_modulus_GPa": 40.9, "bulk_modulus_bounds_GPa": [40.9, 43.4], "shear_modulus_bounds_GPa": [32.9, 34.5], "universal_anisotropy_index": 0.31, "bulk_over_shear_modulus": 1.25, "young_moduli_along_x_y_z_GPa": [60.9, 106, 94.4], "linear_compressibilities_along_x_y_z_per_TPa": [12.0, 5.57, 6.85], "longitudinal_sound_speed_km_per_s": 3.86, "transverse_sound_speed_km_per_s": 2.4, "mean_sound_speed_km_per_s": 2.64, "debye_temperature_K": 321, "minimum_lattice_thermal_conductivity_W_per_m_K": 0.8}, "structure": {"cell": {"a": 7.054, "b": 11.379, "c": 13.249}, "sites": [["In", "8c", 0.1481, 0.0979, 0.374], ["Te", "8c", 0.0866, 0.2311, 0.6088], ["Te", "8c", 0.177, 0.4477, 0.3538], ["O", "8c", 0.0168, 0.2172, 0.4737], ["O", "8c", 0.0554, 0.0431, 0.8742], ["O", "8c", 0.1384, 0.4016, 0.5854], ["O", "8c", 0.1527, 0.2661, 0.8372], ["O", "8c", 0.1844, 0.4834, 0.2161], ["F", "4a", 0.735, 0, 0], ["F", "4b", 0, 0.1752, 0.25]], "relaxed_in": "r²SCAN", "starting_structure": "a measured one from the Crystallography Open Database"}, "ground_state": {"method": "r²SCAN", "program": "dft", "energy_above_hull_meV_per_atom": 0, "magnetic_order": "none"}, "run_times": {"this_property": ["r²SCAN relaxation in a fixed cell for the elastic constants, 7 runs (36 atoms, 48 k-points): from 53 s (4 steps) to 2.1 min (7 steps) on 16 vCPUs (AMD EPYC), summing to 12 min."]}}